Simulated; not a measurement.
{"formula": "Ag4AuGa", "space_group": "Amm2", "property": "electric field gradients and quadrupole couplings", "method": {"name": "r²SCAN", "program": "dft", "known_error": "These runs use's own PAW data, which differ from the ground state's."}, "notes": ["The gradients are for atoms at rest. Vzz is the tensor's principal value of largest size. A coupling is the size of eQVzz/h, for the isotope's tabulated quadrupole moment Q (Stone, IAEA, INDC(NDS)-0833, 2021). A site's number counts its element's sites in the structure's order.", "Spin–orbit coupling is left out, which can move the gradients at and beside Au. In our tests it moved some heavy elements' by next to nothing, and Bi's in Bi₂Se₃ by over half."], "caution": "Some of these results are doubtful; see the notes after them.", "structure": {"cell": {"a": 4.717, "b": 2.917, "c": 14.918}, "sites": [["Ag", "2a", 0, 0, 0], ["Ag", "2a", 0, 0, 0.3365], ["Ag", "2b", 0.5, 0, 0.1107], ["Ag", "2b", 0.5, 0, 0.7831], ["Au", "2a", 0, 0, 0.6695], ["Ga", "2b", 0.5, 0, 0.4456]], "relaxed_in": "r²SCAN", "starting_structure": "a calculated one from the Alexandria database"}, "values": {"sites": {"Ag1": {"Vzz_1e21_V_per_m2": 2.19, "asymmetry": 0.61}, "Ag2": {"Vzz_1e21_V_per_m2": -1.41, "asymmetry": 0.61}, "Ag3": {"Vzz_1e21_V_per_m2": -2.8, "asymmetry": 0.47}, "Ag4": {"Vzz_1e21_V_per_m2": 1.34, "asymmetry": 0.65}, "Au": {"Vzz_1e21_V_per_m2": -4.42, "asymmetry": 0.16, "Vzz_axis": "along b (towards a neighbouring Au)", "isotope": "197Au", "quadrupole_coupling_size_MHz": 58.5, "highest_NQR_line_MHz": 29.4}, "Ga": {"Vzz_1e21_V_per_m2": 2.16, "asymmetry": 0.25, "isotope": "69Ga", "quadrupole_coupling_size_MHz": 8.92, "highest_NQR_line_MHz": 4.51}}}, "ground_state": {"method": "r²SCAN", "program": "dft", "energy_above_hull_meV_per_atom": 55, "magnetic_order": "none"}, "notes_on_the_results": {"notes": ["By Löwdin's projections in the DFT code, Au's d orbitals hold 9.80 electrons, and dxy + dx²−y² − (dxz + dyz)/2 − dz² is +0.02, with z along the axis of Vzz. These counts move charge from anions to cations, so they compare only between sites with like neighbours, and to about 0.03 electron. A positive imbalance makes Vzz more positive, but uneven p orbitals, which aren't counted, often outweigh it.", "The gradient at Au is less sure than the known error says. Those of linear gold(I) were 11 to 38% too small, and those of square-planar gold(III) up to 1.9 mm/s off, most of all where the measured one is near zero.", "At Ag1, Ag2, Ag3, Ag4 and Ga, a coarser mesh of k-points may change the gradient by up to a quarter, or by 0.04 × 10²¹ V/m² where it is small."]}, "run_times": {"this_property": ["r²SCAN single point with electric field gradients (6 atoms, 3,840 k-points): 89 s on 4 vCPUs (Intel Xeon).", "r²SCAN single point with electric field gradients on a coarser k-mesh as a check (6 atoms, 1,800 k-points): 84 s on 4 vCPUs (Intel Xeon).", "r²SCAN single point (6 atoms, 972 k-points): 62 s on 4 vCPUs (Intel Xeon).", "Together these used 16 vCPU-minutes."]}}